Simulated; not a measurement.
{"formula": "C20H17NO2", "space_group": "P1", "property": "orbital make-up of the electronic states", "method": {"name": "r²SCAN+rVV10, with Löwdin's projections of the states", "program": "our DFT code", "known_error": "In our tests on 61 crystals, our DFT code and VASP agreed within 0.05 eV on a centre and 1 point on a share nine times in ten, but another choice of orbitals often changes a share by 10 to 60% of itself, and typically moves a centre by 0.1 eV, or by 0.3 for an early metal's d and 0.7 for a metal's p."}, "notes": ["Our DFT code projects the states on free atoms' orbitals, made orthogonal by Löwdin's method, and our own script averages over energy, so counts and shares are approximate.", "A shell's centre is the mean energy of the middle 80% of its filled states, over all its element's atoms, and its marks are the means around their 10% and 90% points. Its count includes its share of the bonds, so a formally empty shell has one too.", "Energies are from the valence-band top, and states are counted down to −12 eV. A shell may have gaps between its marks, so its centre is a mean and needn't be a level. Weight in a distant band can pull a mark far out, and the centre too.", "The shares of the highest filled and the lowest empty state are means over any states that are degenerate with them. Those within 0.3 eV can differ, since a flatter band nearby can outweigh that state.", "The rest of the states lies in shells that aren't named, such as most elements' outer s, or in no orbital, as between the atoms.", "The remaining notes are on the crystal's structure and ground state.", "In a crystal of molecules, the gap in r²SCAN+rVV10 was typically 35 to 45% narrower than by G₀W₀ in our tests."], "caution": "Some of these results are doubtful; see the notes after them.", "structure": {"cell": {"a": 7.024, "b": 10.581, "c": 10.362, "alpha": 69.91, "beta": 79.85, "gamma": 80.49}, "sites": [["C", "1a", 0, 0, 0], ["C", "1a", -0.0179, 0.3352, 0.6175], ["C", "1a", 0.0006, 0.7984, 0.2002], ["C", "1a", 0.0678, 0.1211, 0.688], ["C", "1a", 0.0827, 0.9227, 0.9126], ["C", "1a", 0.0866, 0.7186, 0.12], ["C", "1a", 0.0949, 0.1665, 0.5434], ["C", "1a", 0.113, 0.9823, 0.7635], ["C", "1a", 0.1274, 0.78, 0.9743], ["C", "1a", 0.127, 0.5687, 0.1851], ["C", "1a", 0.167, 0.084, 0.4635], ["C", "1a", 0.1902, 0.895, 0.6829], ["C", "1a", 0.1869, 0.0993, 0.3125], ["C", "1a", 0.2079, 0.6988, 0.8887], ["C", "1a", 0.215, 0.95, 0.5372], ["C", "1a", 0.2384, 0.754, 0.7485], ["C", "1a", 0.2645, 0.2269, 0.2105], ["C", "1a", 0.316, 0.9672, 0.3131], ["C", "1a", 0.3595, 0.3698, 0.8231], ["C", "1a", 0.4158, 0.2226, 0.8208], ["C", "1a", 0.4643, 0.3847, 0.598], ["C", "1a", 0.4867, 0.2484, 0.6698], ["C", "1a", 0.4944, 0.5858, 0.3908], ["C", "1a", 0.519, 0.4428, 0.4541], ["C", "1a", 0.5511, 0.6433, 0.2532], ["C", "1a", 0.569, 0.1417, 0.914], ["C", "1a", 0.5682, 0.1672, 0.5898], ["C", "1a", 0.6038, 0.3567, 0.3737], ["C", "1a", 0.6239, 0.2156, 0.447], ["C", "1a", 0.6363, 0.5629, 0.1676], ["C", "1a", 0.6604, 0.7762, 0.9588], ["C", "1a", 0.6647, 0.4187, 0.2275], ["C", "1a", 0.693, 0.6255, 0.0238], ["C", "1a", 0.6786, 0.9989, 0.5147], ["C", "1a", 0.7319, 0.8539, 0.5307], ["C", "1a", 0.7528, 0.3416, 0.141], ["C", "1a", 0.7798, 0.5453, 0.9441], ["C", "1a", 0.8099, 0.404, 0.002], ["C", "1a", 0.9169, 0.4792, 0.6009], ["C", "1a", 0.9559, 0.9384, 0.1406], ["H", "1a", 0.0404, 0.5325, 0.5963], ["H", "1a", 0.0383, 0.516, 0.148], ["H", "1a", 0.0413, 0.0952, 0.2906], ["H", "1a", 0.0936, 0.5392, 0.2974], ["H", "1a", 0.1787, 0.3155, 0.2298], ["H", "1a", 0.2435, 0.5911, 0.9369], ["H", "1a", 0.208, 0.3895, 0.8649], ["H", "1a", 0.2793, 0.5321, 0.1608], ["H", "1a", 0.2818, 0.9203, 0.2428], ["H", "1a", 0.2975, 0.6908, 0.6846], ["H", "1a", 0.2527, 0.2337, 0.1046], ["H", "1a", 0.2861, 0.1694, 0.8496], ["H", "1a", 0.4164, 0.2295, 0.2189], ["H", "1a", 0.4701, 0.9836, 0.2921], ["H", "1a", 0.4293, 0.6484, 0.4543], ["H", "1a", 0.455, 0.3964, 0.8803], ["H", "1a", 0.5113, 0.1186, 0.0234], ["H", "1a", 0.505, 0.8123, -0.0408], ["H", "1a", 0.5309, 0.7523, 0.2068], ["H", "1a", 0.6214, 0.0464, 0.8942], ["H", "1a", 0.633, 0.7931, 0.6134], ["H", "1a", 0.693, 0.1986, 0.8929], ["H", "1a", 0.729, 0.8071, 0.8515], ["H", "1a", 0.721, 0.8283, 0.0139], ["H", "1a", 0.7746, 0.2326, 0.1851], ["H", "1a", 0.7234, 0.8367, 0.4343], ["H", "1a", 0.8274, 0.594, 0.835], ["H", "1a", 0.8806, 0.8209, 0.5569], ["H", "1a", 0.8502, 0.5278, 0.5059], ["H", "1a", 0.8777, 0.3433, 0.9368], ["H", "1a", 0.8851, 0.9986, 0.2056], ["H", "1a", 0.8104, 0.487, 0.6888], ["H", "1a", 0.9663, 0.108, 0.9545], ["H", "1a", 0.9683, 0.7507, 0.3113], ["O", "1a", 0.0399, 0.3026, 0.4983], ["O", "1a", 0.2823, 0.8725, 0.4535], ["O", "1a", 0.3848, 0.4612, 0.6803], ["O", "1a", 0.6041, 0.0296, 0.6332], ["N", "1a", -0.0048, 0.2337, 0.7304], ["N", "1a", 0.6929, 0.1031, 0.4036]], "relaxed_in": "r²SCAN+rVV10", "starting_structure": "a measured one from the Crystallography Open Database"}, "values": {"filled_shells": {"C 2p": {"electrons_per_atom": 2.8, "centre_eV": -5.49, "lower_mark_eV": -9.8, "upper_mark_eV": -1.8}, "H 1s": {"electrons_per_atom": 0.7, "centre_eV": -5.81, "lower_mark_eV": -9.6, "upper_mark_eV": -3.3}, "O 2p": {"electrons_per_atom": 4.2, "centre_eV": -5.88, "lower_mark_eV": -10.1, "upper_mark_eV": -2.4}, "N 2p": {"electrons_per_atom": 3.6, "centre_eV": -4.41, "lower_mark_eV": -9.9, "upper_mark_eV": -2.3}}, "shares_within_0.3_eV_of_the_valence_band_top_percent": {"C 2p": 79, "O 2p": 14, "H 1s": 4, "N 2p": 2, "the rest": 1}, "shares_within_0.3_eV_of_the_conduction_band_bottom_percent": {"C 2p": 89, "H 1s": 3, "O 2p": 1, "N 2p": 1, "the rest": 5}, "shares_of_the_highest_filled_state_percent": {"C 2p": 78, "O 2p": 14, "N 2p": 4, "H 1s": 3, "the rest": 1}, "shares_of_the_lowest_empty_state_percent": {"C 2p": 88, "H 1s": 4, "N 2p": 2, "O 2p": 1, "the rest": 5}}, "ground_state": {"method": "r²SCAN+rVV10", "program": "our DFT code", "energy_above_hull_meV_per_atom": 166, "magnetic_order": "none"}, "notes_on_the_results": {"notes": ["What a shell has below the lowest energy that is counted, as in the 2s bands of N, O and F, is left out, so its count can be short. That limit may run through a band here, so the marks and centres of O 2p may depend on it.", "The remaining notes are on the crystal's structure and ground state.", "Its volume ends 7% smaller than in the measured structure from which it began. The calculation leaves out thermal and zero-point expansion."]}, "run_times": {"this_property": ["Our DFT code, r²SCAN+rVV10 single point with density of states (80 atoms, 36 k-points, 288-point k-mesh for the density of states): 5.8 min on 16 vCPUs (AMD EPYC)."]}}